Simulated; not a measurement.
{"formula": "Cu2ZnGeS4", "space_group": "I-4", "property": "relaxed structure and ground state", "method": {"name": "r²SCANh", "program": "dft", "in_general": "The crystal is relaxed with density functional theory in a plane-wave PAW code, using r²SCANh, a hybrid of r²SCAN with a tenth of exact exchange, with spin. DFT starts from a learned potential's guess (PET-MAD or PET-OMat) where that lies near the starting structure, and from the starting structure too where the guess goes far. A few collinear magnetic orders are tried wherever a moment survives, and the relaxation keeps the starting symmetry unless such an order lowers it. All this is at 0 K, for perfectly ordered crystals, without zero-point energy, spin–orbit coupling, a Hubbard U or long-range dispersion forces. Here r²SCAN relaxes each crystal first and searches its magnetic orders. r²SCANh then relaxes it again on a coarser k-mesh, and its energy is corrected to the usual mesh by the change that r²SCAN shows between the two. That leaves an error of about 2 meV per atom in an insulator, and up to 20 in a metal. Where both functionals give a crystal no moments and a gap of over 0.15 eV, and r²SCAN shows that the coarser mesh displaces its structure, that is corrected in the same way."}, "values": {"volume_Å3_per_atom": 18.53, "density_g_per_cm3": 4.41, "formation_energy_eV_per_atom": -0.608, "band_gap_eV": 1.82, "least_direct_gap_eV": 1.82, "magnetic_order": "none"}, "structure": {"cell": {"a": 5.312, "c": 10.509}, "sites": [["Cu", "2a", 0, 0, 0], ["Cu", "2c", 0, 0.5, 0.25], ["Zn", "2b", 0, 0, 0.5], ["Ge", "2d", 0, 0.5, 0.75], ["S", "8g", 0.241, 0.2529, 0.8724]], "relaxed_in": "r²SCANh", "starting_structure": "a calculated one from the Materials Cloud three-dimensional crystals database, as copied in the data set Massive Atomic Diversity", "before_relaxation": {"space_group": "I-4", "cell": {"a": 5.267, "c": 10.484}, "sites": [["Cu", "2a", 0, 0, 0], ["Cu", "2c", 0, 0.5, 0.25], ["Zn", "2b", 0, 0, 0.5], ["Ge", "2d", 0, 0.5, 0.75], ["S", "8g", 0.2442, 0.2461, 0.8736]]}}, "notes_on_the_results": {"notes": ["Relaxed Cu₂ZnGeS₄: space group I-4, 8 atoms in the primitive cell, 18.53 Å³ per atom, 4.41 g/cm³", "Neighbours: Cu1 has 4 S at 2.29 Å [CuS₄ tetrahedron]. Cu2 has 4 S at 2.31 Å [CuS₄ tetrahedron]. Zn has 4 S at 2.33 Å [ZnS₄ tetrahedron]. Ge has 4 S at 2.24 Å [GeS₄ tetrahedron]. S has 1 Ge at 2.24 Å, 2 Cu at 2.29 and 2.31 Å and 1 Zn at 2.33 Å. The shortest Cu–Cu distance is 3.74 Å, Cu–Zn 3.74 Å, Cu–Ge 3.74 Å and Zn–Ge 3.74 Å.", "Formation energy: −0.608 eV per atom, from fcc Cu (space group Fm-3m), hcp Zn (space group P6_3/mmc), Ge (space group Fd-3m) and orthorhombic S₈ (space group Fddd).", "Magnetism: no moments.", "r²SCAN had relaxed the crystal to 18.53 Å³ per atom.", "Band gap (r²SCANh): 1.82 eV, direct, at Γ. On this structure r²SCAN's gap is 1.11 eV, and direct."]}, "run_times": {"this_calculation": ["r²SCAN single point, 4 runs (8 atoms): from 5 s (32 k-points) to 19 s (256 k-points) on 4 vCPUs, summing to 48 s.", "r²SCAN relaxation (8 atoms, 75 k-points, 4 steps): 5 s on 4 vCPUs (AMD EPYC).", "r²SCANh relaxation (8 atoms, 32 k-points, 4 steps): 11 s on 16 vCPUs (AMD EPYC).", "r²SCAN single point with band energies, 2 runs (8 atoms, 75 k-points): 6 s (bands at 3 k-points) and 11 s (bands at 80 k-points) on 4 vCPUs (AMD EPYC 9R45).", "r²SCANh single point with band energies (8 atoms, 5×5×5 k-mesh, bands at 1 k-point): 20 s on 16 vCPUs (AMD EPYC).", "Together these used 13 vCPU-minutes."]}}